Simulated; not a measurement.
{"formula": "Li5Mg7", "space_group": "C2/m", "property": "Bader charges", "method": {"name": "r²SCAN, with Bader's analysis of the density", "program": "our DFT code", "known_error": "In our tests on over 100 crystals, our DFT code's and VASP's mean charges of an element differed by 0.01 e in the median, and by about 0.3 e at most, in perchlorates, where our DFT code's match a calculation with all the electrons."}, "notes": ["Sites are numbered by element in the order of the structure's list, and are given only where an element's atoms differ by 0.05 e or more.", "A Bader charge is not an oxidation state: in a salt it's usually smaller, and in an alloy it also counts how the atoms share the space.", "Our own script averages the atoms' charges, and gives any maximum of the density on a bond between two like atoms of a non-metal or metalloid to those atoms.", "Electrons between the atoms, as in an electride, count as an atom's unless the density has a maximum there."], "structure": {"cell": {"a": 10.488, "b": 4.899, "c": 10.38, "beta": 109.96}, "sites": [["Li", "2a", 0, 0, 0], ["Li", "4i", 0.1681, 0, 0.4864], ["Li", "4i", 0.247, 0, 0.2431], ["Mg", "2d", 0, 0.5, 0.5], ["Mg", "4i", 0.0888, 0, 0.7469], ["Mg", "4i", 0.3416, 0, 0.008], ["Mg", "4i", 0.4029, 0, 0.7413]], "relaxed_in": "r²SCAN", "starting_structure": "a calculated one from the Alexandria database"}, "values": {"mean_charges_e": {"Li": 0.84, "Mg": -0.6}, "charges_of_unlike_sites_e": {"Mg1": -0.72, "Mg2": -0.24, "Mg3": -0.57, "Mg4": -0.92}, "mean_basin_volumes_Å3": {"Li": 4.2, "Mg": 32.8}}, "ground_state": {"method": "r²SCAN", "program": "our DFT code", "energy_above_hull_meV_per_atom": 7, "magnetic_order": "none"}, "run_times": {"this_property": ["Our DFT code, r²SCAN single point with Bader charges (12 atoms, 320 k-points): 15 s on 16 vCPUs (Intel Xeon)."]}}